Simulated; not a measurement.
{"formula": "ZnCr2O(PO4)2", "space_group": "Pnma", "property": "magnetic ground state among collinear orders", "method": {"name": "r²SCAN+U (U = 1 eV on Cr)", "program": "dft", "known_error": "On oxides and halides with a U in our tests, it told rightly whether a magnet has a net moment or is an antiferromagnet in 158 of 184, missed measured ordered moments by 0.3 μB on average, and gave an order to 10 of 11 that really have none. Its competing phases and elements may have used any of our builds. Put on one zero, their energies agreed within 0.13 meV per atom in nine of ten, but about one magnetic run in fifty ended in another state."}, "notes": ["The moments are spins alone, and a site's is that within a sphere whose radius is about 0.4 of its atom's shortest bond.", "A label such as Cr1 counts that element's sites, in the structure's order.", "In our tests on oxides, the gap in r²SCAN with a U missed measured ones by 0.5 eV on average, and was about as often too wide as too narrow."], "caution": "Some of these results are doubtful; see the notes after them.", "structure": {"cell": {"a": 13.913, "b": 6.192, "c": 7.206}, "sites": [["Zn", "4c", 0.2195, 0.25, 0.0669], ["Cr", "4a", 0, 0, 0], ["Cr", "4c", 0.1234, 0.25, 0.6413], ["P", "4c", 0.3081, 0.25, 0.6124], ["P", "4c", 0.4261, 0.25, 0.1343], ["O", "4c", 0.0034, 0.25, 0.5085], ["O", "4c", 0.0549, 0.25, 0.8705], ["O", "4c", 0.2354, 0.25, 0.4533], ["O", "4c", 0.2452, 0.25, 0.7906], ["O", "4c", 0.4724, 0.25, 0.3316], ["O", "8d", 0.132, 0.5379, 0.1109], ["O", "8d", 0.1442, 0.5606, 0.6217]], "relaxed_in": "r²SCAN+U (U = 1 eV on Cr)", "starting_structure": "a calculated one from the Materials Project"}, "values": {"magnetic_order": "ferromagnetic", "kind_of_order_is_decided_in_this_method": false, "net_moment_μB_per_formula_unit": 6.0, "magnetisation_T": 0.45, "site_moments_μB": {"Cr1": 2.45, "Cr2": 2.37}, "list_of_orders": [{"order": "spins opposed in none of the Cr1–Cr1 pairs at 3.10 Å, none of the Cr1–Cr2 pairs at 3.47 Å, all of the Cr2–Cr2 pairs at 5.05 Å and half of the Cr1–Cr2 pairs at 5.56 Å", "energy_meV_per_magnetic_atom": -0.1}, {"order": "parallel spins", "energy_meV_per_magnetic_atom": 0}, {"order": "spins opposed in none of the Cr1–Cr1 pairs at 3.10 Å, none of the Cr1–Cr2 pairs at 3.47 Å, none of the Cr2–Cr2 pairs at 5.05 Å and all of the Cr1–Cr2 pairs at 5.56 Å", "energy_meV_per_magnetic_atom": 0.8}, {"order": "spins opposed in all of the Cr1–Cr1 pairs at 3.10 Å, half of the Cr1–Cr2 pairs at 3.47 Å, all of the Cr2–Cr2 pairs at 5.05 Å and half of the Cr1–Cr2 pairs at 5.56 Å", "energy_meV_per_magnetic_atom": 6.7}]}, "ground_state": {"method": "r²SCAN+U", "program": "dft", "energy_above_hull_meV_per_atom": 49}, "notes_on_the_results": {"notes": ["By their coarse meshes of k-points, the list's energies can be several meV off.", "The magnetic order is undecided, since the lowest states are too close to rank with confidence. One of them has opposed spins and no net moment, and the values are for another.", "No state is clearly lower than this one, of those found from 35 collinear starts. The list's distances and energies, per Cr, are from rougher runs with fewer k-points, on the structure relaxed from parallel spins. With the full k-points, and relaxed only where that promised a gain, the best other state lies 0.1 meV per Cr lower. That is so slight that parallel spins are shown by convention. In the rougher runs, an opposed order at +2.9 meV per Cr has a gap in r²SCAN+U that is 0.26 eV wider than parallel spins'. The list leaves out further states, from +1.7 up."]}}